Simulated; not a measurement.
{"formula": "Mn2FeO4", "space_group": "C2/m", "property": "relaxed structure and formation energy", "method": {"name": "r²SCAN+U (U = 1.7 eV on Mn and 2.5 eV on Fe)", "program": "dft", "known_error": "On oxides and halides with a U in our tests, it missed measured formation enthalpies by 0.03 eV per atom and volumes by 1% on average. Its competing phases and elements may have used any of our builds. Put on one zero, their energies agreed within 0.13 meV per atom in nine of ten, but about one magnetic run in fifty ended in another state."}, "notes": ["DFT took every step of the relaxation. No distortion of lower symmetry was looked for, except any that an order of spins or orbitals brings, so the crystal may be unstable against one.", "The hull is built from a list of measured and predicted phases of these elements, in the same method. Most of those were relaxed by a learned potential and then loosely by DFT, which in a few left the potential's cell as it was.", "The energies of the metals with a U, and of O₂, F₂ and Cl₂, each have a shift that is fitted to measured formation enthalpies.", "The states at the Fermi level are averaged over about 0.1 eV.", "A label such as Mn1 counts that element's sites, in the structure's order.", "The formation energy is relative to Mn's fitted energy, Fe's fitted energy and O₂'s fitted energy.", "r²SCAN+U can choose the wrong magnetic order, or give one to a crystal that really has none."], "caution": "Some of these results are doubtful; see the notes after them.", "structure": {"cell": {"a": 10.616, "b": 5.868, "c": 5.912, "beta": 123.25}, "sites": [["Mn", "2a", 0, 0, 0], ["Mn", "2c", 0, 0, 0.5], ["Mn", "4e", 0.25, 0.25, 0], ["Fe", "4i", 0.3744, 0, 0.6138], ["O", "4i", 0.2425, 0, 0.2281], ["O", "4i", 0.2537, 0, 0.7666], ["O", "8j", 0.0016, 0.2349, 0.7336]], "relaxed_in": "r²SCAN+U (U = 1.7 eV on Mn and 2.5 eV on Fe)", "before_relaxation": {"source": "a calculated one from the Materials Project", "space_group": "Cm", "cell": {"a": 10.895, "b": 5.89, "c": 5.98, "beta": 122.45}, "sites": [["Mn", "2a", 0, 0, 0], ["Mn", "2a", 0.0047, 0, 0.503], ["Mn", "4b", 0.2475, 0.2475, 0.9961], ["Fe", "2a", 0.3805, 0, 0.6161], ["Fe", "2a", 0.626, 0, 0.3864], ["O", "2a", 0.2444, 0, 0.2117], ["O", "2a", 0.256, 0, 0.7841], ["O", "2a", 0.7461, 0, 0.2206], ["O", "2a", 0.7563, 0, 0.778], ["O", "4b", 0.0061, 0.2363, 0.2695], ["O", "4b", 0.0077, 0.2284, 0.7376]]}}, "values": {"formation_energy_eV_per_atom": -1.907, "energy_above_hull_meV_per_atom": 37, "band_gap_eV": 0.0, "states_at_fermi_level_per_eV_per_atom": 0.3, "unenhanced_sommerfeld_coefficient_mJ_per_K2_per_mol_of_atoms": 0.71, "density_g_per_cm3": 4.95, "volume_Å3_per_atom": 11.0, "magnetic_order": "ferrimagnetic", "kind_of_order_is_decided_in_this_method": false, "net_moment_μB_per_formula_unit": 4.0, "dimensions_of_bonding": 3, "is_polar": false, "nearest_neighbours_Å": {"Fe–O": 1.91, "Mn–O": 1.94}, "neighbours": {"Mn1": "6 O (4 at 2.10 and 2 at 2.15 Å) [MnO₆ octahedron, angles 82 to 98°]", "Mn2": "6 O (4 at 1.94 and 2 at 2.25 Å) [MnO₆ octahedron, uneven bonds]", "Mn3": "6 O (2 at 2.02, 2 at 2.03 and 2 at 2.21 Å) [MnO₆ octahedron, angles 87 to 93°]", "Fe": "4 O (1 at 1.91, 2 at 1.92 and 1 at 1.93 Å) [FeO₄ tetrahedron]", "O1, O2 and O3": "1 Fe at 1.91 to 1.93 Å and 3 Mn at 1.94 to 2.25 Å"}, "shortest_distances_of_other_pairs_Å": {"Mn–Mn": 2.93, "Mn–Fe": 3.44, "Fe–Fe": 3.58}, "lowest_mixture_of_other_formulas": [{"formula": "Mn3O4", "space_group": "I4_1/amd", "share_of_atoms": 0.5, "formation_energy_eV_per_atom": -2.061}, {"formula": "MnFe2O4", "space_group": "Fd-3m", "share_of_atoms": 0.5, "formation_energy_eV_per_atom": -1.826}], "energy_above_that_mixture_meV_per_atom": 37}, "measured": ["Measured on FeMn2O4 (spinel): saturation moment per atom 0.221 μB."], "notes_on_the_results": {"notes": ["The crystal's relaxation began in space group Cm with 14 atoms in the primitive cell, and ended within 0.03 Å of the higher symmetry of space group C2/m.", "Through its 6 O, each Mn shares edges with 6 Mn, and corners with 6 Fe. Through its 4 O, Fe shares corners with 12 Mn.", "Started from a learned potential's guess instead, DFT relaxes the crystal into another form, which isn't clearly lower.", "Another structure of this formula, one from the Materials Project in space group Imma, lies 18 meV per atom below the crystal. That structure has a formation energy of −1.924 eV per atom and 11.1 Å³ per atom, and is listed with 14 atoms in its primitive cell. On its own mesh of k-points, that structure's gap is zero in r²SCAN+U (a full calculation may find another magnetic order, and a gap that differs by about 1 eV).", "Occupations of the d shells' natural orbitals, out of 1 for each spin, with U = 2.5 eV on Fe and 1.7 eV on Mn: Mn1, majority 0.99 × 3, 0.94, 0.93 and minority 0.13, 0.11, 0.04 × 3; Mn2, majority 0.99 × 3, 0.97, 0.47 and minority 0.26, 0.15, 0.09, 0.07, 0.06; Mn3, majority 0.99 × 3, 0.97, 0.73 and minority 0.17, 0.12, 0.06, 0.05, 0.04; Fe, majority 1.00 × 2, 0.99 × 3 and minority 0.23, 0.22, 0.21, 0.15, 0.13.", "The electrons with a U may settle in several states, and this is the lowest that a search found in this cell.", "The crystal comes out as a metal with its U, which suits insulators: a U favours moments, and an order of charges or orbitals that would open a gap can be missed."]}, "run_times": {"relaxation_and_ground_state": ["The learned potential PET-OMat, first guess at the structure, which DFT may not use (14 atoms): 12 s on 4 vCPUs (AMD EPYC).", "r²SCAN+U single point, 21 runs (14 atoms, spin-polarised): from 11 s (32 k-points, light settings) to 35 s (4×4×4 k-mesh) on 4 vCPUs (AMD EPYC), summing to 7.8 min.", "r²SCAN+U single point, 65 runs (spin-polarised): from 12 s (28 atoms, 36 k-points, light settings) to 52 s (14 atoms, 576 k-points) on 16 vCPUs, summing to 25 min.", "r²SCAN+U search for the lowest filling of the orbitals, 4 runs (14 atoms, 16 k-points, spin-polarised, light settings): 13 s to 2.9 min each on 4 vCPUs, summing to 6.2 min.", "r²SCAN+U relaxation, 10 runs (spin-polarised): from 22 s (14 atoms, 245 k-points, 2 steps) to 2.0 min (28 atoms, 128 k-points, 13 steps) on 16 vCPUs (AMD EPYC), summing to 11 min.", "r²SCAN+U single point with band energies, 2 runs (14 atoms, 576 k-points, spin-polarised): 24 s (bands at 5 k-points) and 44 s (bands at 400 k-points) on 16 vCPUs (AMD EPYC).", "Together these used 11 vCPU-hours."]}}